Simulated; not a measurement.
{"formula": "SrCaCuGe2Si", "space_group": "Fmmm", "property": "optical response and colour of a metal", "method": {"name": "r²SCAN", "program": "dft", "known_error": "In our tests on 21 metals, its reflectance near 633 nm missed the measured one by 4 percentage points in the median, but by 19 to 28 in copper, TiN and AuAl₂, and in an earlier test by 38 in VN."}, "notes": ["The spectrum is that of independent particles, without local fields or spin–orbit coupling. The free electrons' damping isn't calculated, but taken as 0.1 eV. The transitions between bands are smeared by 0.1 eV, and their lifetimes, which would smooth peaks and dips, are left out.", "A reflectance is a flat surface's at normal incidence, and the colour is that of its mirror reflection in daylight. They and ε are means over polarisations. The film is free-standing and has that mean ε, and the sunlight is AM1.5G. The sphere is far smaller than the wavelength, and a value for a range is a mean over photon energy.", "The lowest plasmon is taken as the first energy at which ε₁ rises through zero with an ε₂ under 2, or under 5 if that zero is sharp. The strongest peak of energy loss can lie far higher. Over 8 eV ε₁ often grazes zero, so the plasmon can be many eV wide, and another zero could have counted. Its energy hasn't been tested against measurement."], "structure": {"cell": {"a": 8.277, "b": 9.022, "c": 14.295}, "sites": [["Sr", "8h", 0, 0.2472, 0], ["Ca", "8f", 0.25, 0.25, 0.25], ["Cu", "8i", 0, 0, 0.3293], ["Ge", "16n", 0.2473, 0, 0.4121], ["Si", "8i", 0, 0, 0.1717]], "relaxed_in": "r²SCAN", "starting_structure": "a calculated one from the Open Quantum Materials Database"}, "values": {"unscreened_plasma_energy_of_free_electrons_eV": 2.06, "least_unscreened_plasma_energy_over_polarisations_eV": 1.48, "polarisation_of_plasmon_and_onset": "along c", "lowest_plasmon_eV": 13.5, "interband_onset_eV": null, "reflectance_percent": {"450 nm": 47, "550 nm": 44, "633 nm": 42, "650 nm": 41}, "permittivity_at_633_nm": {"ε1": 15, "ε2": 17}, "interband_ε2": {"0.5 eV": 19, "0.75 eV": 22, "1 eV": 11, "1.25 eV": 8.4, "1.5 eV": 7.3, "2 eV": 18, "3 eV": 13, "5 eV": 7.0}, "colour_CIELAB": {"L*": 72, "a*": -2, "b*": -3, "C*": 3}, "sunlight_absorbed_by_an_opaque_piece_percent": 58, "daylight_through_a_10_nm_film_percent": 23, "width_of_hyperbolic_range_eV": 0.0, "absorption_of_a_small_sphere_in_water_um2_per_um3": {"400 to 700 nm": 10, "700 to 1350 nm": 6.0}, "mean_interband_ε2_from_800_to_2500_nm": 13}, "ground_state": {"method": "r²SCAN", "program": "dft", "energy_above_hull_meV_per_atom": 8, "magnetic_order": "none"}, "notes_on_the_results": {"notes": ["The free electrons' plasma energy is 2.06 eV (2.1 along a, 1.5 along b and 2.5 along c). The plasmon is given for light polarised along c, where the crystal conducts best. That polarisation's ε₁ first rises through zero at 0.48 eV, but with an ε₂ of 27 that is too damped to count as a plasmon. The lowest zero that is sharp, or has little loss, is the plasmon at 13.50 eV.", "Up to 8 eV, the mean ε₂ of the transitions between bands has local peaks of 24 at 0.6 eV and 20 at 2.3 eV. For light polarised along c, the ε₂ of the transitions between bands is already over 1 at 0.3 eV, the lowest energy that is looked at, so no onset is given. A clear window, in which it stays under 1 just above the plasmon, is looked for only where the plasmon lies under 5 eV.", "At 633 nm, by axis, ε is 18 + 21i along a, 6.2 + 4.0i along b and 20 + 26i along c. Depending on the polarisation, it reflects 50% along a, 23% along b and 54% along c, a contrast of 30 points by the unrounded values.", "Between 0.5 and 5 eV, a small sphere of it in water absorbs with its most prominent peak at 1.20 eV, where its cross-section for each volume is 7.5 μm² per μm³ and ε is 0.01 + 7.0i for the polarisation that absorbs most. By 5 eV that cross-section has risen further, to 65. The sphere's plasmon needs ε₁ near −3.5 and a small ε₂.", "From 3.17 eV to 6.39 eV, ε₁ is negative for one polarisation and positive for another, and that is the widest of several such stretches. But to count as hyperbolic it has to be larger in size than ε₂ in both, and no such range is 0.05 eV wide. Within that stretch it comes nearest at 5.16 eV, where ε is −3.7 + 7.2i along a, 2.7 + 6.8i along b and −4.0 + 6.0i along c."]}, "run_times": {"this_property": ["r²SCAN single point with independent-particle optics (12 atoms, 243 k-points, 168 bands, k·p interpolation between the k-points): 3.0 min on 4 vCPUs (AMD EPYC)."]}}